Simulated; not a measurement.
{"title": "GeCl₂ leaving (*Si)GeCl₃, on Si₀.₅Ge₀.₅(100)-(2×1), with one Cl on each dimer atom (after 2 Cl₂), at site 5", "sort": "elimination of a divalent product", "process": "chemical etching, by neutral molecules or atoms in a vacuum, with no ions, light or solvent", "equation": "(*Si)GeCl₃ → *SiCl + GeCl₂(g)", "notation": "A star marks an atom that is bound to the rest of the solid, a dot a dangling bond, and (g) one molecule or atom in the gas.", "surface": "Si₀.₅Ge₀.₅(100)-(2×1), with one Cl on each dimer atom. The surface had already been through (*Ge)(*Si)(*SiCl)GeCl + Cl₂(g) → (*Ge)(*Si)GeCl₂ + *SiCl₂. Then came (*Ge)(*Si)GeCl₂ + Cl₂(g) → (*Si)GeCl₃ + *GeCl. Each earlier step gave the lowest such product that a search found, whatever its barrier.", "series": [{"series": "A surface atom hands back one end group and leaves with two (the atom's end groups: Cl₃; the atom's bonds to the solid: 1; the earlier steps: 2 × Cl₂; the group that moves: Cl)", "what_changes": "the surface and its site", "here": "Si₀.₅Ge₀.₅(100)-(2×1), with one Cl on each dimer atom; site 5; (*Si)GeCl₃"}, {"series": "A surface atom hands back one end group and leaves with two (the surface: Si₀.₅Ge₀.₅(100)-(2×1), with one X on each dimer atom; the site: atom 54, (*Si)GeX₃; the atom's end groups: X₃; the atom's bonds to the solid: 1; the earlier steps: 2 × X₂; the group that moves: X)", "what_changes": "the halogen X", "here": "Cl"}], "method": {"slab": "The slab was cut from the bulk crystal, with 7 atomic layers and an H-capped back. The lowest 2 layers and their H are held. For this record DFT relaxed all but the 32 held atoms of the slab's 84 (Ge₂₈Si₂₈H₁₆Cl₁₂), in a periodic cell of 11.07 by 11.07 Å at 90° (1.22 nm²) that is 27.5 Å high. The cell's sides and the held atoms' places were set beforehand, with our DFT code, another plane-wave PAW code.", "dft": "Plane-wave PAW DFT in VASP 6.6.1, with a cutoff of 500 eV, a 2×2 mesh of k-points shifted from Γ by 0.5 and 0.5 of a step, Gaussian smearing of 0.01 eV and a dipole correction. Each gas is one molecule in a box, at the same cutoff. The PAW datasets are VASP's Cl_h, Ge_GW, Ge_d, H_GW and Si, whose projectors are applied in real space on slabs. Of an element's two, the one with the d shell as valence is for its atoms in the bonds that the search named, those that leave, those bound to N, O or F before the step, and a gas's. Structures were converged on r²SCAN+rVV10's own forces, to 0.03 eV/Å unless a doubt says otherwise, by our optimiser, in which a learned potential only chooses the next point. Each energy is then a single point from a fresh start, with its total moment held at a whole number. Where a closed shell on a slab had orbitals that polarise easily, or a narrow gap, a start with opposed moments was tried too, and a triplet if that won, if the gap was narrow or, in r²SCAN+rVV10, if one atom had filled and empty levels close together. A molecule with a small gap was tried at other total moments. Other methods began from r²SCAN+rVV10's moments, and on a slab kept an open shell's total. The lowest state is given, and that search can miss a lower one. The values in HSE06-D3(BJ), rev-vdW-DF2 and RPBE are such single points on r²SCAN+rVV10's structures, and not those methods' own minima or saddles. RPBE has no dispersion term, so can put a state that dispersion binds, as it does a large adsorbed molecule, far too high. Short launches in RPBE start each run, seed its spins, and print the charges of r²SCAN+rVV10's orbitals, which they then hold still. Their energies and forces, of which VASP can warn, aren't used. HSE06's exact exchange is on VASP's coarser grid (PRECFOCK = Fast), which by an estimate puts about 1% of such cases off by 0.02 to 0.05 eV, or over 10% of a small value.", "search": "Paths were searched with the potential PET-MAD (PET-MAD-S 1.6, learned from r²SCAN without spin), with D3(BJ) added. From 3 choices of reacting atoms it relaxed 100 poses with the bonds half made, tried to climb from 6 of them to saddles, and drove the bonds from 10 other starts, and found 7 paths, repeats included. 4 of the lowest paths were then tried in DFT. The record gives the lowest, preferring those without side reactions. Each saddle has a negative curvature in DFT, and was followed down on both sides. A lower path, or another reaction altogether, may exist. Beside those counts, a second search from 25 new starts, with another learned potential, offered DFT two further paths. The lowest product was also sought by a second search, from new starts.", "clusters": "A value “on a cluster” is the slab's in HSE06-D3(BJ), plus the named method's less HSE06-D3(BJ)'s on H15Cl5Ge3Si6, which is cut from each structure around the reacting atoms, with H on its 15 cut bonds. A gas is its own cluster. Those runs are PySCF's, all-electron and scalar-relativistic (X2C), with density fitting and no counterpoise correction. The functionals are in x2c-TZVPPall with added diffuse functions, and the VV10 and rVV10 terms are evaluated on densities that were converged without them. Whatever the cluster leaves out, such as most of a molecule's binding by dispersion, stays the hybrid's. As a test of the cut, the change from r²SCAN+rVV10 to HSE06-D3(BJ) in the barrier differs by 0.01 eV between cluster and slab, or 2% of that value. In six steps of deposition, ωB97M-V's values on a cluster lay a mean 0.07 eV (6%) from its values on the whole slab in our DFT code, mostly binding more, and 0.19 eV (25%) for one adsorption.", "zero_point_terms": "They are harmonic, from the vibrations of 9 atoms at and around the reacting bonds, with all the others held. DFT's are from central differences of 0.03 Å, which soften the turning of an X–H, so that a free H₂'s or HF's reads up to about 200i cm⁻¹. "}, "known_errors": ["Against seven measured activation energies of eliminations from silanes, halodisilanes and germanes in the gas, r²SCAN+rVV10 with zero-point terms was off by 0.18 eV on average (8%), and missed our mark on the changes between like reactions (0.28 eV off, or about 100% of their mean size). On those molecules ωB97M-V (7%) and CCSD(T) (5%) met our marks. Taking SiF₂, SiCl₂, GeCl₂ or GeBr₂ out of a whole dimer on a perfect (100) terrace needed about twice the energy that their measured desorption temperatures imply (2.1 eV or 93% more, for an assumed prefactor of 10¹⁴ per second), which missed our mark, so a real face probably loses them by another route. These checks, and any counts of repeated searches, are from calculations in our DFT code, another code. The quickest 26 of 28 steps that were searched afresh in both codes had the same sort of outcome, though in one a search found only a part of the path. Their r²SCAN+rVV10 barriers and other energies differed by a mean 0.018 eV (under 2%), and by at most 0.05 eV but for two reaction energies (0.13 and 0.28 eV), whose searches probably found different products. The other 2 weren't compared.", "In a random 44 steps with a whole barrier, a harder search from another seed moved that by a mean 0.04 eV (3%), and lowered no highest saddle by over 0.05 eV, but in two it found only a barrier 0.3 or 0.5 eV (5 or 48%) higher. Of eight with a partial or stray path, it lowered one by 1.05 eV (75% of those barriers' mean). Of 11 with no barrier, it gave a saddle in one. ", "Energies are electronic ones, extrapolated to no smearing, with no zero-point, thermal or entropy terms and no spin–orbit coupling. They hold for this slab and coverage, and the slab's size wasn't varied for this case.", "A surface that earlier steps prepared may not be in its lowest form. ", "The earlier steps leave the group in a pit, where its neighbours' new atoms can press on it, and its leaving relieves that strain. "], "doubts": ["The alloy is one random arrangement, with each layer half Ge and every dimer Si–Ge, whereas Ge gathers at a real face.", "Some of these results are doubtful; see the notes after them."], "reacting_bonds": {"mechanism_searched": "The reacting Ge atom hands Cl to the Si atom below it, and leaves.", "site_and_mechanism": "directly", "bonds_to_form": ["Si43–Cl78"], "bonds_to_break": ["Ge54–Cl78", "Ge54–Si43"]}, "outcome": "One saddle was found on the path.", "values": [{"quantity": "barrier", "definition": "The energy of the saddle less that of the surface before the step.", "eV": {"r²SCAN+rVV10": 0.41, "HSE06-D3(BJ)": 0.42, "rev-vdW-DF2": 0.28, "RPBE": 0.3, "ωB97M-V on a cluster": 0.45}, "agreement": "The slab's 3 methods with dispersion span 0.14 eV, or 34% of r²SCAN+rVV10's value.", "zero_point_term_to_add_eV": {"r²SCAN+rVV10": -0.02}}, {"quantity": "reverse barrier", "definition": "The energy of the saddle less that of the path's end.", "eV": {"r²SCAN+rVV10": 0.98, "HSE06-D3(BJ)": 0.98, "rev-vdW-DF2": 1.08, "RPBE": 1.89, "ωB97M-V on a cluster": 1.14}, "agreement": "The slab's 3 methods with dispersion span 0.10 eV, or 10% of r²SCAN+rVV10's value.", "zero_point_term_to_add_eV": {"r²SCAN+rVV10": 0.02}}, {"quantity": "reaction energy", "definition": "The energy of the products apart less that of the surface before the step. It's negative where the step releases energy. The surface after is the lowest of 3 relaxed forms.", "eV": {"r²SCAN+rVV10": -0.42, "HSE06-D3(BJ)": -0.33, "rev-vdW-DF2": -0.66, "RPBE": -2.17, "ωB97M-V on a cluster": -0.54}, "agreement": "The slab's 3 methods with dispersion agree on the sign, and span 0.33 eV, or 79% of r²SCAN+rVV10's value. RPBE, without dispersion, has the same sign as r²SCAN+rVV10.", "zero_point_term_to_add_eV": {"r²SCAN+rVV10": -0.03}}, {"quantity": "reaction energy before anything leaves", "definition": "The energy of the path's end less that of the surface before the step.", "eV": {"r²SCAN+rVV10": -0.56, "HSE06-D3(BJ)": -0.57, "rev-vdW-DF2": -0.8, "RPBE": -1.59, "ωB97M-V on a cluster": -0.69}, "agreement": "The slab's 3 methods with dispersion agree on the sign, and span 0.24 eV, or 43% of r²SCAN+rVV10's value. RPBE, without dispersion, has the same sign as r²SCAN+rVV10.", "zero_point_term_to_add_eV": {"r²SCAN+rVV10": -0.04}}, {"quantity": "desorption energy of what leaves", "definition": "The energy of the products apart less that of the path's end. It includes the surface's relaxation afterwards, and no barrier to it was searched for.", "eV": {"r²SCAN+rVV10": 0.14, "HSE06-D3(BJ)": 0.23, "rev-vdW-DF2": 0.14, "RPBE": -0.57, "ωB97M-V on a cluster": 0.15}, "agreement": "The slab's 3 methods with dispersion agree on the sign, and span 0.09 eV, or 64% of r²SCAN+rVV10's value. RPBE, without dispersion, has the opposite sign to r²SCAN+rVV10.", "zero_point_term_to_add_eV": {"r²SCAN+rVV10": 0.01}}], "rate_constants": {"about": "log₁₀ of rates in s⁻¹ over one saddle at one site, by harmonic transition-state theory. Each takes its method's energies, and r²SCAN+rVV10's quantum vibrations of the atoms that the zero-point terms cover, with those under 50 cm⁻¹ raised to that. The spread is that of the methods with dispersion. It isn't the whole error, since tunnelling, other paths, anharmonic motion and the other atoms' entropy are left out. None is given where a barrier is too low for the theory, or from a molecule that the method binds by under 3kT. They haven't been checked against measurements, and aren't rates of growth or etching.", "tables": [{"of": "From the surface before the step over the saddle.", "rates": [{"celsius": 25, "log10_per_second": {"r²SCAN+rVV10": 6.1, "HSE06-D3(BJ)": 6.0, "rev-vdW-DF2": 8.3, "RPBE": 8.1, "ωB97M-V on a cluster": 5.5}, "spread_in_decades": 2.8}, {"celsius": 250, "log10_per_second": {"r²SCAN+rVV10": 9.0, "HSE06-D3(BJ)": 9.0, "rev-vdW-DF2": 10.3, "RPBE": 10.2, "ωB97M-V on a cluster": 8.7}, "spread_in_decades": 1.6}, {"celsius": 600, "log10_per_second": {"r²SCAN+rVV10": 10.6, "HSE06-D3(BJ)": 10.6, "rev-vdW-DF2": 11.4, "RPBE": 11.3, "ωB97M-V on a cluster": 10.4}, "spread_in_decades": 1.0}]}, {"of": "Backwards from the path's end over the saddle. ", "rates": [{"celsius": 25, "log10_per_second": {"r²SCAN+rVV10": -5.7, "HSE06-D3(BJ)": -5.8, "rev-vdW-DF2": -7.4, "RPBE": null, "ωB97M-V on a cluster": -8.5}, "spread_in_decades": 2.8}, {"celsius": 250, "log10_per_second": {"r²SCAN+rVV10": 1.4, "HSE06-D3(BJ)": 1.3, "rev-vdW-DF2": 0.4, "RPBE": null, "ωB97M-V on a cluster": -0.2}, "spread_in_decades": 1.6}, {"celsius": 600, "log10_per_second": {"r²SCAN+rVV10": null, "HSE06-D3(BJ)": 5.1, "rev-vdW-DF2": null, "RPBE": null, "ωB97M-V on a cluster": null}}]}]}, "notes": ["A separate search over sites and conformers found no product of this equation alone that lies more than 0.05 eV below this path's."], "states": {"about": "All of these are r²SCAN+rVV10's, unless a key names another method. An atom's number is its place in the cell, and a bonded neighbour is any atom within about 1.3 times the sum of the covalent radii, which at a saddle can be a mere contact. Energies count from the surface before the step, with any arriving gas far away. An imaginary wavenumber is from DFT's curvature along a direction that the optimiser's model gave, so its size is roughly a lower limit. A slab's gap and edges are those of the whole thin slab at its k-points, surface states and underside included, so they aren't the material's own. Those points omit Γ, so they can overstate even the slab's gap, and serve only to compare states. Where a molecule has no bound empty level, its LUMO is a state of its box. The dipole is the whole cell's, and is positive where its positive end is on top. Bader's charges are left out where their basins were doubtful, and on a slab with covalent bonds between like atoms, where their signs can mislead. Hirshfeld's are on another scale, and are usually several times smaller. ", "in_order": [{"state": "the surface before the step", "is": "a minimum", "energy_eV": 0.0, "lengths_Å": {"Si43–Cl78": 3.27, "Ge54–Cl78": 2.18, "Ge54–Si43": 2.53}, "bonded_neighbours_Å": {"Si43": "Si51 2.38, Si35 2.43, Si34 2.45, Ge54 2.53", "Ge54": "Cl83 2.18, Cl78 2.18, Cl81 2.20, Cl84 2.77, Si43 2.53", "Cl78": "Ge54 2.18"}, "hirshfeld_charges_e": {"Si43": 0.02, "Ge54": 0.25, "Cl78": -0.12}, "gap_eV": {"r²SCAN+rVV10": 1.53, "HSE06-D3(BJ)": 1.97}, "band_edges_from_the_vacuum_eV": {"r²SCAN+rVV10": {"highest_filled": -6.57, "lowest_empty": -5.03}, "HSE06-D3(BJ)": {"highest_filled": -6.87, "lowest_empty": -4.9}}, "dipole_e_Å": -1.06}, {"state": "the path's start", "is": "a minimum", "energy_eV": 0.0, "lengths_Å": {"Si43–Cl78": 3.27, "Ge54–Cl78": 2.18, "Ge54–Si43": 2.53}}, {"state": "the saddle", "is": "a saddle", "energy_eV": 0.41, "lengths_Å": {"Si43–Cl78": 2.43, "Ge54–Cl78": 2.62, "Ge54–Si43": 2.54}, "angles_deg": {"Ge54–Cl78–Si43": 60, "Ge54–Si43–Cl78": 64}, "bonded_neighbours_Å": {"Si43": "Si51 2.35, Si34 2.46, Si35 2.53, Cl78 2.43, Ge54 2.54", "Ge54": "Cl83 2.16, Cl81 2.19, Cl82 2.55, Cl78 2.62, Si43 2.54", "Cl78": "Si43 2.43, Ge54 2.62"}, "hirshfeld_charges_e": {"Si43": 0.05, "Ge54": 0.26, "Cl78": -0.12}, "gap_eV": {"r²SCAN+rVV10": 1.4, "HSE06-D3(BJ)": 1.83}, "dipole_e_Å": -0.94}, {"state": "the path's end", "is": "a minimum", "energy_eV": -0.56, "lengths_Å": {"Si43–Cl78": 2.24, "Ge54–Cl78": 3.13, "Ge54–Si43": 4.96}, "bonded_neighbours_Å": {"Si43": "Cl78 2.24, Cl84 2.57, Si51 2.37, Si34 2.38, Si35 2.54", "Ge54": "Cl81 2.20, Cl83 2.20", "Cl78": "Si43 2.24"}, "hirshfeld_charges_e": {"Si43": 0.11, "Ge54": 0.3, "Cl78": -0.1}, "gap_eV": {"r²SCAN+rVV10": 1.4, "HSE06-D3(BJ)": 1.82}, "dipole_e_Å": -0.99, "other_bonds_since_the_reactants": "Si43–Cl84 formed, and Ge54–Cl84 parted"}, {"state": "the surface after the step", "is": "a minimum", "lengths_Å": {"Si43–Cl78": 2.06}, "bonded_neighbours_Å": {"Si43": "Cl78 2.06, Si51 2.33, Si34 2.34, Si35 2.35", "Cl78": "Si43 2.06"}, "hirshfeld_charges_e": {"Si43": 0.07, "Cl78": -0.05}, "gap_eV": {"r²SCAN+rVV10": 1.52, "HSE06-D3(BJ)": 1.91}, "band_edges_from_the_vacuum_eV": {"r²SCAN+rVV10": {"highest_filled": -6.31, "lowest_empty": -4.78}, "HSE06-D3(BJ)": {"highest_filled": -6.56, "lowest_empty": -4.65}}, "dipole_e_Å": -0.9}, {"state": "the leaving gas", "is": "a molecule of GeCl₂", "bonded_neighbours_Å": {"Ge54": "Cl81 2.18, Cl83 2.18"}, "hirshfeld_charges_e": {"Ge54": 0.36}, "homo_lumo_gap_eV": {"r²SCAN+rVV10": 3.6, "HSE06-D3(BJ)": 4.35}}]}, "structures": {"about": "Positions in Å of the reacting groups and the atoms that hold them, with the vacuum along +z. The minima and saddles are r²SCAN+rVV10's. The slab is periodic in its plane, so two bonded atoms may be printed a cell apart.", "the path's start": "Si34 5.48 8.36 12.80; Si35 2.79 11.01 12.58; Si43 4.18 9.87 14.22; Si51 5.13 11.80 15.22; Ge54 3.62 9.15 16.58; Cl78 5.74 8.69 16.84; Cl81 3.11 11.03 17.59; Cl82 0.81 9.30 16.09; Cl83 2.83 7.85 18.13; Cl84 2.97 6.87 15.14", "the saddle": "Si34 5.50 8.36 12.73; Si35 2.83 10.95 12.63; Si43 4.35 9.84 14.33; Si51 5.11 11.86 15.26; Ge54 3.21 9.50 16.56; Cl78 5.67 8.76 16.05; Cl81 2.81 11.29 17.75; Cl82 0.69 9.30 16.22; Cl83 3.13 8.05 18.17; Cl84 2.96 7.08 15.09", "the path's end": "Si34 5.60 8.35 12.63; Si35 2.80 10.90 12.59; Si43 4.39 9.71 14.17; Si51 5.01 11.74 15.22; Ge54 4.46 8.60 19.00; Cl78 5.25 8.71 15.98; Cl81 3.33 10.41 19.52; Cl82 1.25 10.16 16.65; Cl83 2.75 7.29 18.57; Cl84 2.70 7.91 14.87"}, "notes_on_the_results": {"doubts": ["The layer is crowded, with a Cl of the reacting atom 3.07 Å from another atom's, and the energies include that strain or its relief.", "By the path's end, Ge54–Cl84 parted too. The equation doesn't show that, and the energies include it.", "Another proposed path, which might be lower, came to nothing in DFT. The path has a hump, at which no saddle was found."]}, "run_times": ["search for the lowest product with the learned potential PET-MAD and D3(BJ), 3 runs (82 to 84 atoms): 157 to 259 s each on 16 vCPUs (AMD EPYC, Intel Xeon).", "relaxations with the learned potential PET-MAD and D3(BJ) (84 atoms): 299 s on 8 vCPUs (AMD EPYC).", "search for the step's paths with the learned potential PET-MAD and D3(BJ) (84 atoms): 1,831 s on 16 vCPUs (AMD EPYC).", "starts for a second search with the learned potential PET-MAD and D3(BJ) (84 atoms): 432 s on 8 vCPUs (AMD EPYC).", "searches for saddles and their ends with a learned potential, and not DFT (84 atoms): 105 s on one shared H100.", "single points on a second search's paths with the learned potential PET-MAD and D3(BJ) (84 atoms): 38 s on 4 vCPUs (Intel Xeon).", "first guesses at the step's saddles with the learned potential PET-MAD and D3(BJ) (84 atoms): 373 s on 16 vCPUs (AMD EPYC).", "relaxations with a learned potential, and not DFT (81 atoms): 23 s on one shared H100.", "checks of the proposed structures with the learned potential PET-MAD and D3(BJ) (84 atoms): 32 s on 8 vCPUs (Intel Xeon).", "single points of a molecule or a capped cluster in HSE06-D3(BJ), ωB97M-V, r²SCAN+rVV10, in a triple-zeta basis, in PySCF, 4 runs (26 to 29 atoms): 408 to 653 s each on 16 vCPUs (Intel Xeon).", "single points of a molecule or a capped cluster in HSE06-D3(BJ), ωB97M-V, r²SCAN+rVV10, in a triple-zeta basis, in PySCF (3 atoms): 31 s on 8 vCPUs (Intel Xeon)."]}